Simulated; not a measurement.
{"formula": "Mg2SiO4", "space_group": "Fddd", "property": "relaxed structure and formation energy", "method": {"name": "r²SCAN", "program": "dft", "known_error": "On oxides and halides in our tests, it missed measured formation enthalpies by 0.07 eV per atom and volumes by 1% on average. Its competing phases and elements may have used any of our builds. Put on one zero, their energies agreed within 0.13 meV per atom in nine of ten, but about one magnetic run in fifty ended in another state."}, "notes": ["A learned potential took the relaxation's first steps, and DFT finished it. No distortion of lower symmetry was looked for, except any that an order of spins or orbitals brings, so the crystal may be unstable against one.", "The hull is built from a list of measured and predicted phases of these elements, in the same method. Most of those were relaxed by a learned potential and then loosely by DFT, which in a few left the potential's cell as it was.", "The formation energy is relative to hcp Mg, diamond Si and O₂ molecules.", "The gap in r²SCAN is typically 20 to 30% too narrow, by our tests."], "values": {"formation_energy_eV_per_atom": -2.984, "energy_above_hull_meV_per_atom": 96, "cohesive_energy_eV_per_atom": 5.76, "band_gap_eV": 4.97, "gap_is_direct": false, "least_direct_gap_eV": 5.15, "density_g_per_cm3": 3.21, "volume_Å3_per_atom": 10.41, "magnetic_order": "none", "dimensions_of_bonding": 3, "is_polar": false, "nearest_neighbours_Å": {"Si–O": 1.63, "Mg–O": 1.99}, "neighbours": {"Mg": "6 O (2 at 1.99, 2 at 2.19 and 2 at 2.29 Å) [distorted MgO₆ trigonal prism]", "Si": "4 O at 1.63 Å [SiO₄ tetrahedron, angles 100 to 118°]", "O": "1 Si at 1.63 Å and 3 Mg (1 at 1.99, 1 at 2.19 and 1 at 2.29 Å)"}, "shortest_distances_of_other_pairs_Å": {"Mg–Si": 2.85, "Mg–Mg": 3.1, "Si–Si": 3.84}, "lowest_mixture_of_other_formulas": [{"formula": "Mg14Si5O24", "space_group": "Pbam", "share_of_atoms": 0.682, "formation_energy_eV_per_atom": -3.043}, {"formula": "MgSiO3", "space_group": "P2_1/c", "share_of_atoms": 0.318, "formation_energy_eV_per_atom": -3.069, "structure_is_from": "the Materials Project"}], "energy_above_that_mixture_meV_per_atom": 68}, "measured": ["Measured on Mg2SiO4 (forsterite, Pnma): band gap 8.7 eV (300 K, normal-incidence specular reflectance).", "Measured on Mg2SiO4 (forsterite, Pnma): band gap 8.8 eV (298 K, approximate value).", "Measured on Mg2SiO4 (forsterite, Pnma): band gap 8.4 eV (single crystal).", "Measured on Mg2SiO4 (forsterite, Pnma): band gap 7.8 eV.", "Measured on Mg2SiO4 (forsterite, Pnma): density 3.22 g/cm³ (specific gravity).", "Measured on Mg2SiO4 (forsterite, Pnma): density 3.21 g/cm³ (given as specific gravity).", "Measured on Mg2SiO4 (forsterite, Pnma): density 3.2 g/cm³.", "Measured on Mg2SiO4 (Pnma): formation enthalpy -2179.4 kJ/mol (298 K).", "Measured on Mg2SiO4 (Pnma): formation enthalpy -2174 kJ/mol, or -3.2189 eV/atom (298 K).", "Measured on Mg2SiO4 (Pnma): formation enthalpy -2177 kJ/mol (298 K, Kubaschewski's thermochemical tables).", "Measured on Mg2SiO4 (forsterite, Pnma): optical gap 7.5 eV (single crystal, onset of absorption, possibly excitonic, band gap may be higher, optical transmission).", "Measured on Mg2SiO4 (Pnma): volume 10.37 Å³/atom (295 K, diffraction).", "Measured on Mg2SiO4 (Pnma): volume 10.37 Å³/atom (298 K, diffraction)."], "structure": {"origin_choice": 2, "cell": {"a": 5.826, "b": 9.288, "c": 10.772}, "sites": [["Mg", "16f", 0.125, 0.4319, 0.125], ["Si", "8a", 0.125, 0.125, 0.125], ["O", "32h", 0.0335, 0.2622, 0.4532]], "relaxed_in": "r²SCAN", "before_relaxation": {"source": "a calculated one from the Alexandria database", "space_group": "Fddd", "origin_choice": 2, "cell": {"a": 5.901, "b": 9.404, "c": 10.872}, "sites": [["Mg", "16f", 0.125, 0.4311, 0.125], ["Si", "8a", 0.125, 0.125, 0.125], ["O", "32h", 0.033, 0.2623, 0.4534]]}}, "notes_on_the_results": {"notes": ["Through its 6 O, Mg shares edges with 4 Mg and 1 Si, and corners with 4 Mg (Mg–O–Mg 133°) and 4 Si. Through its 4 O, Si shares edges with 2 Mg, and corners with 8 Mg.", "The crystal lies 96 meV per atom above another structure of this formula, a measured one (COD 9014297) in space group Pnma. That structure has a formation energy of −3.079 eV per atom and 10.3 Å³ per atom, and is listed with 28 atoms in its primitive cell. On its own mesh of k-points, that structure's gap is 5.7 eV in r²SCAN.", "No moments survive from a start with parallel spins.", "The band gap is indirect, from a point near k = (0.54, 0, 0) to Γ. The least direct gap lies at a point near k = (0, 0.11, 0). Here k is in the reciprocal axes of the conventional cell."]}, "run_times": {"relaxation_and_ground_state": ["The learned potential PET-MAD, first guess at the structure, which DFT may not use (14 atoms): 9 s on 4 vCPUs (Intel Xeon).", "r²SCAN single point, 2 runs (14 atoms): 12 s (72 k-points, spin-polarised) and 13 s (256 k-points) on 4 vCPUs (AMD EPYC).", "r²SCAN relaxation (14 atoms, 72 k-points, 6 steps): 12 s on 4 vCPUs (AMD EPYC).", "r²SCAN single point with band energies, 3 runs (14 atoms, 72 k-points): from 8 s (bands at 18 k-points) to 11 s (bands at 30 k-points) on 4 vCPUs (AMD EPYC), summing to 29 s.", "Together these used 5.0 vCPU-minutes."]}}